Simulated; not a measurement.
{"formula": "Pd2PtAg6", "space_group": "C2/m", "property": "orbital make-up of the electronic states", "method": {"name": "r²SCAN, with Löwdin's projections of the states", "program": "our DFT code", "known_error": "In our tests on 61 crystals, our DFT code and VASP agreed within 0.05 eV on a centre and 1 point on a share nine times in ten, but another choice of orbitals often changes a share by 10 to 60% of itself, and typically moves a centre by 0.1 eV, or by 0.3 for an early metal's d and 0.7 for a metal's p."}, "notes": ["Our DFT code projects the states on free atoms' orbitals, made orthogonal by Löwdin's method, and our own script averages over energy, so counts and shares are approximate.", "A shell's centre is the mean energy of the middle 80% of its filled states, over all its element's atoms, and its marks are the means around their 10% and 90% points. Its count includes its share of the bonds, so a formally empty shell has one too.", "Energies are from the Fermi level, and states are counted down to −12 eV. A shell may have gaps between its marks, so its centre is a mean and needn't be a level. Weight in a distant band can pull a mark far out, and the centre too.", "Densities of states are of both spins, and are converged to about 5%, except beside narrow peaks and in dips. Those at the Fermi level are averaged over about 0.1 eV, so beside a steep edge they take in its tail.", "These states are calculated without spin–orbit coupling, which would split Pt 5d."], "caution": "Some of these results are doubtful; see the notes after them.", "values": {"filled_shells": {"Pd 4d": {"electrons_per_atom": 9.5, "centre_eV": -2.05, "lower_mark_eV": -4.5, "upper_mark_eV": -0.8}, "Pt 5d": {"electrons_per_atom": 9.4, "centre_eV": -2.19, "lower_mark_eV": -5.1, "upper_mark_eV": -1.0}, "Ag 4d": {"electrons_per_atom": 9.9, "centre_eV": -4.49, "lower_mark_eV": -5.8, "upper_mark_eV": -2.6}}, "states_at_the_fermi_level_per_eV_per_atom": 0.25, "mean_states_per_eV_per_atom_in_ranges_from_the_fermi_level": {"−1.5 to 0 eV": 1.0, "−0.3 to 0 eV": 0.27, "0 to 0.3 eV": 0.26, "0 to 1.5 eV": 0.27}, "shares_at_the_fermi_level_percent": {"Pd 4d": 26, "Ag 4d": 11, "Pt 5d": 11, "the rest": 51}, "states_at_the_fermi_level_per_eV_per_atom_of_its_element": {"Pd 4d": 0.29, "Pt 5d": 0.25, "Ag 4d": 0.042}}, "structure": {"cell": {"a": 8.983, "b": 4.061, "c": 8.527, "beta": 108.31}, "sites": [["Pd", "4i", 0.3344, 0, 0.4454], ["Pt", "2a", 0, 0, 0], ["Ag", "4i", 0.0033, 0, 0.3363], ["Ag", "4i", 0.3317, 0, 0.7751], ["Ag", "4i", 0.3342, 0, 0.1115]], "relaxed_in": "r²SCAN", "starting_structure": "a calculated one from the Alexandria database"}, "ground_state": {"method": "r²SCAN", "program": "our DFT code", "energy_above_hull_meV_per_atom": 26, "magnetic_order": "none"}, "notes_on_the_results": {"notes": ["Within 1.5 eV of the Fermi level the density of states, per eV and atom and averaged over about 0.1 eV, is highest (2.00) at −1.25 eV. It stays above half of that from −2.63 to −0.83 eV, which reaches beyond those 1.5 eV. Within 1.5 eV of the Fermi level it is lowest (0.25) at −0.05 eV.", "The rest of the states lies in shells that aren't named, such as most elements' outer s, or in no orbital, as between the atoms. At the Fermi level it is so large that the named shells are a poor description. Most metals' empty p shells aren't projected on, so their neighbours' counts and shares take in part of that weight."]}, "run_times": {"this_property": ["Our DFT code, r²SCAN single point with density of states (9 atoms, 500 k-points, 2,592-point k-mesh for the density of states): 52 s on 16 vCPUs (AMD EPYC)."]}}